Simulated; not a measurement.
{"formula": "CoPt3", "space_group": "Pm-3m", "property": "relaxed structure and ground state", "method": {"name": "vdW-DF2", "program": "VASP 6.6.1", "in_general": "The crystal is relaxed with density functional theory in VASP, a plane-wave PAW code, using vdW-DF2, a nonlocal van der Waals functional, with spin. DFT starts from a learned potential's guess (PET-MAD or PET-OMat) where that lies near the starting structure, and from the starting structure too where the guess goes far. A few collinear magnetic orders are tried wherever a moment survives, and the relaxation keeps the starting symmetry unless such an order lowers it. All this is at 0 K, for perfectly ordered crystals, without zero-point energy, spin–orbit coupling or a Hubbard U. VASP gives the energies, forces and stresses, and our own optimiser moves the atoms and the cell, with the stress corrected for the finite cutoff.", "caveats": ["This functional's exchange is a GGA's, which makes a magnetic insulator's gap far too narrow, or closes it. In our test rev-vdW-DF2 gave NiCl₂ 1.0 eV, where HSE06 gave 4.2."]}, "notes": ["This functional's exchange is a GGA's, which makes a magnetic insulator's gap far too narrow, or closes it. In our test rev-vdW-DF2 gave NiCl₂ 1.0 eV, where HSE06 gave 4.2."], "structure": {"cell": {"a": 4.022}, "sites": [["Co", "1a", 0, 0, 0], ["Pt", "3c", 0, 0.5, 0.5]], "relaxed_in": "vdW-DF2", "starting_structure": "a measured one from the Crystallography Open Database", "before_relaxation": {"space_group": "Pm-3m", "cell": {"a": 3.831}, "sites": [["Co", "1a", 0, 0, 0], ["Pt", "3c", 0, 0.5, 0.5]]}}, "values": {"volume_Å3_per_atom": 16.27, "density_g_per_cm3": 16.44, "formation_energy_eV_per_atom": -0.058, "band_gap_eV": 0.0, "magnetic_order": "ferromagnetic", "net_spin_moment_μB_per_formula_unit": 2.95, "largest_atomic_spin_moment_μB": 2.07}, "measured": ["Measured at an unlisted temperature: a = 3.831 Å (Geisler and Martin, Journal of Applied Physics 23, 375, 1952; COD 1524398). The relaxed volume is 15.7% larger."], "notes_on_the_results": {"notes": ["Relaxed CoPt₃: space group Pm-3m, 4 atoms in the primitive cell, 16.27 Å³ per atom, 16.44 g/cm³", "Neighbours: Co has 12 Pt at 2.84 Å [cuboctahedron]. Pt has 4 Co at 2.84 Å and 8 Pt at 2.84 Å [cuboctahedron].", "Formation energy: −0.058 eV per atom, from ferromagnetic hcp Co (space group P6_3/mmc) and fcc Pt (space group Fm-3m).", "Magnetism: ferromagnetic, with a net moment of 2.95 μB per formula unit (μ₀M = 0.528 T). The moments within atomic spheres, whose radii are about 0.4 of each atom's shortest bond and so grow with it, are Co 2.07, Pt 0.32 μB.", "This is the lowest state found from seven collinear starts. On the structure relaxed from parallel spins, rougher runs with fewer k-points give the states these energies in meV per Co, by the share of Co–Co pairs that are opposed: parallel, 0; 1/6 at 4.02 Å, +22; all at 4.02 Å, +90; 2/3 at 4.02 Å (0.2 μB on Co), +492. With the full k-points, and relaxed only where that promised a gain, the best other state of short period lies 47 meV per Co higher. An order that turns over less often, as with two layers up and two down, or unevenly, as with one spin in four, lies closer to parallel spins, at +21 meV per Co with the full k-points, but isn't counted as the best other state. The list leaves out the state without moments, which lies at +515.", "Band gap (vdW-DF2): none, so it is a metal. The density of states at the Fermi level, averaged over about 0.1 eV, is 1.30 per eV per atom. Its spin polarisation is 26%, in favour of the minority spin."]}, "run_times": {"this_calculation": ["VASP, vdW-DF2 single point, 10 runs: from 24 s (4 atoms, 500 k-points, light settings) to 19 min (8 atoms, 7×7×7 k-mesh, spin-polarised) on 16 vCPUs, summing to 46 min.", "VASP, vdW-DF2 single point, 2 runs (16 atoms, spin-polarised): 20 min (128 k-points, light settings) and 40 min (512 k-points) on 32 vCPUs.", "The learned potential PET-OMat, finite-difference Hessian to precondition DFT's relaxation, 4 runs: from 8 s to 16 s (both of those: 4 atoms) on 4 vCPUs (AMD EPYC), summing to 44 s.", "VASP, vdW-DF2 relaxation, 3 runs (4 atoms, spin-polarised): from 2.6 min (500 k-points, 3 steps) to 14 min (2,048 k-points, 4 steps) on 16 vCPUs (AMD EPYC), summing to 27 min.", "VASP, vdW-DF2 relaxation (16 atoms, 72 k-points, spin-polarised, 4 steps): 51 min on 32 vCPUs (AMD EPYC).", "VASP, vdW-DF2 single point with band energies (4 atoms, 2,048 k-points, bands at 100 k-points, spin-polarised): 7.7 min on 16 vCPUs (AMD EPYC).", "Together these used 81 vCPU-hours."]}}